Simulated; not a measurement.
{"formula": "Sr2TiO4", "space_group": "I4/mmm", "property": "relaxed structure and ground state", "method": {"name": "optB86b-vdW", "program": "VASP 6.6.1", "in_general": "The crystal is relaxed with density functional theory in VASP, a plane-wave PAW code, using optB86b-vdW, a nonlocal van der Waals functional, with spin. DFT starts from a learned potential's guess (PET-MAD or PET-OMat) where that lies near the starting structure, and from the starting structure too where the guess goes far. A few collinear magnetic orders are tried wherever a moment survives, and the relaxation keeps the starting symmetry unless such an order lowers it. All this is at 0 K, for perfectly ordered crystals, without zero-point energy, spin–orbit coupling or a Hubbard U. VASP gives the energies, forces and stresses, and our own optimiser moves the atoms and the cell, with the stress corrected for the finite cutoff."}, "structure": {"cell": {"a": 3.887, "c": 12.583}, "sites": [["Sr", "4e", 0, 0, 0.3547], ["Ti", "2a", 0, 0, 0], ["O", "4c", 0, 0.5, 0], ["O", "4e", 0, 0, 0.1585]], "relaxed_in": "optB86b-vdW", "starting_structure": "a measured one from the Crystallography Open Database", "before_relaxation": {"space_group": "I4/mmm", "cell": {"a": 3.884, "c": 12.6}, "sites": [["Sr", "4e", 0, 0, 0.355], ["Ti", "2a", 0, 0, 0], ["O", "4c", 0, 0.5, 0], ["O", "4e", 0, 0, 0.152]]}}, "values": {"volume_Å3_per_atom": 13.58, "density_g_per_cm3": 5.01, "formation_energy_eV_per_atom": -3.295, "band_gap_eV": 2.02, "least_direct_gap_eV": 2.16, "magnetic_order": "none"}, "measured": ["Measured at an unlisted temperature: a = 3.884 Å and c = 12.600 Å (Miwa et al., Journal of the European Ceramic Society, 2007; COD 1517788). The relaxed volume is the same. In the measured cell, the relaxed fractional coordinates put every atom within 0.09 Å of its measured place."], "notes_on_the_results": {"notes": ["Relaxed Sr₂TiO₄: space group I4/mmm, 7 atoms in the primitive cell, 13.58 Å³ per atom, 5.01 g/cm³", "Neighbours: Sr has 9 O (1 at 2.47, 4 at 2.67 and 4 at 2.75 Å). Ti has 6 O (4 at 1.94 and 2 at 1.99 Å) [TiO₆ octahedron]. O1 has 2 Ti at 1.94 Å (180° apart) and 4 Sr at 2.67 Å. O2 has 1 Ti at 1.99 Å and 5 Sr (1 at 2.47 and 4 at 2.75 Å). The shortest Sr–Ti distance is 3.30 Å, Sr–Sr 3.66 Å and Ti–Ti 3.89 Å.", "Formation energy: −3.295 eV per atom, from fcc Sr (space group Fm-3m), ω-Ti (space group P6/mmm; optB86b-vdW puts this form 11 meV per atom lower than hcp Ti) and O₂ molecules.", "Magnetism: no moments survive from a start with parallel spins.", "Band gap (optB86b-vdW): 2.02 eV, indirect, from the zone-boundary point k = (0.5, 0.5, 0) to Γ. The least direct gap is 2.16 eV, at Γ. Here k is in the reciprocal axes of the conventional cell."]}, "run_times": {"this_calculation": ["VASP, optB86b-vdW single point, 2 runs (7 atoms): 44 s (75 k-points, spin-polarised, light settings) and 46 s (243 k-points) on 16 vCPUs.", "The learned potential PET-OMat, finite-difference Hessian to precondition DFT's relaxation (7 atoms): 8 s on 4 vCPUs (AMD EPYC).", "VASP, optB86b-vdW relaxation (7 atoms, 75 k-points, 3 steps): 54 s on 16 vCPUs (AMD EPYC).", "VASP, optB86b-vdW single point with band energies (7 atoms, 100 k-points, bands at 82 k-points): 41 s on 16 vCPUs (AMD EPYC).", "Together these used 50 vCPU-minutes."]}}